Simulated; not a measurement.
{"formula": "Cs2RuF6", "space_group": "I4/mmm", "property": "a calculation that gave no result", "of": {"calculation": "magnetocrystalline anisotropy", "settings": {"functional": "r2SCAN", "self-consistent": false}}, "method": {"name": "magnetocrystalline anisotropy, for the crystal as relaxed in r²SCAN", "program": "dft"}, "notes": ["The remaining notes are on the crystal's structure and ground state.", "r²SCAN can choose the wrong magnetic order, or give one to a crystal that really has none."], "caution": "The crystal's structure or ground state is in some doubt; see the notes after the results.", "structure": {"cell": {"a": 6.498, "c": 8.734}, "sites": [["Cs", "4d", 0, 0.5, 0.25], ["Ru", "2a", 0, 0, 0], ["F", "4e", 0, 0, 0.2166], ["F", "8h", 0.2119, 0.2119, 0]], "relaxed_in": "r²SCAN", "starting_structure": "a calculated one from the Alexandria database"}, "ground_state": {"method": "r²SCAN", "program": "dft", "energy_above_hull_meV_per_atom": 0, "magnetic_order": "antiferromagnetic", "kind_of_order_is_decided_in_this_method": false}, "notes_on_the_results": {"notes": ["The anisotropy is not settled, since second variation couldn't be solved, and self-consistent runs alone aren't made for an order of so low a symmetry. The finest k-mesh has 30 points, with a smearing of 0.05 eV.", "The remaining notes are on the crystal's structure and ground state.", "The crystal's relaxation began in space group Fm-3m with 9 atoms in the primitive cell, and didn't keep that symmetry.", "The magnetic order is undecided, since the lowest states are too close to rank with confidence.", "Without a U, the gap in r²SCAN of a compound with moments on an open d shell can be several times too narrow.", "The ground state leaves out spin–orbit coupling, which is strong on Ru, and can change or remove the moments, and with them the order and any gap."]}, "run_times": {"this_calculation": ["r²SCAN single point with force-theorem magnetic anisotropy, stopped by an error (36 atoms, 30 k-points, spin-polarised): 2.8 min on 16 vCPUs (Intel Xeon).", "r²SCAN single point (36 atoms, 30 k-points, spin-polarised): 55 s on 16 vCPUs (Intel Xeon).", "pymatgen, Ewald sums of magnetic dipoles: 1 s on 4 vCPUs (AMD EPYC).", "Together these used 60 vCPU-minutes."]}}